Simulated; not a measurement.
{"formula": "Y8GeSi3Te4", "space_group": "R-3m", "property": "orbital make-up of the electronic states", "method": {"name": "r²SCAN+rVV10, with Löwdin's projections of the states", "program": "our DFT code", "known_error": "In our tests on 61 crystals, our DFT code and VASP agreed within 0.05 eV on a centre and 1 point on a share nine times in ten, but another choice of orbitals often changes a share by 10 to 60% of itself, and typically moves a centre by 0.1 eV, or by 0.3 for an early metal's d and 0.7 for a metal's p."}, "notes": ["Our DFT code projects the states on free atoms' orbitals, made orthogonal by Löwdin's method, and our own script averages over energy, so counts and shares are approximate.", "A shell's centre is the mean energy of the middle 80% of its filled states, over all its element's atoms, and its marks are the means around their 10% and 90% points. Its count includes its share of the bonds, so a formally empty shell has one too.", "Energies are from the Fermi level, and states are counted down to −17 eV. A shell may have gaps between its marks, so its centre is a mean and needn't be a level. Weight in a distant band can pull a mark far out, and the centre too.", "Densities of states are of both spins, and are converged to about 5%, except beside narrow peaks and in dips. Those at the Fermi level are averaged over about 0.1 eV, so beside a steep edge they take in its tail.", "The rest of the states lies in shells that aren't named, such as most elements' outer s, or in no orbital, as between the atoms. Most metals' empty p shells aren't projected on, so their neighbours' counts and shares take in part of that weight.", "The d shell of Y is wide enough to take in part of the neighbours' states, so its weight in the filled states and at the Fermi level can be too high.", "These states are calculated without spin–orbit coupling, which would split Te 5p."], "structure": {"cell": {"a": 8.439, "c": 21.252}, "sites": [["Y", "6c", 0, 0, 0.2604], ["Y", "18h", 0.1664, 0.8336, 0.5937], ["Ge", "3a", 0, 0, 0], ["Si", "9e", 0.5, 0, 0], ["Te", "3b", 0, 0, 0.5], ["Te", "9d", 0.5, 0, 0.5]], "relaxed_in": "r²SCAN+rVV10", "starting_structure": "a calculated one from the Alexandria database"}, "values": {"filled_shells": {"Y 4d": {"electrons_per_atom": 2.0, "centre_eV": -2.34, "lower_mark_eV": null, "upper_mark_eV": -0.6}, "Ge 4s": {"electrons_per_atom": 1.4, "centre_eV": -7.79, "lower_mark_eV": -8.0, "upper_mark_eV": -6.5}, "Ge 4p": {"electrons_per_atom": 3.3, "centre_eV": -1.28, "lower_mark_eV": -2.8, "upper_mark_eV": -0.6}, "Si 3p": {"electrons_per_atom": 3.3, "centre_eV": -1.29, "lower_mark_eV": -2.7, "upper_mark_eV": -0.6}, "Te 5s": {"electrons_per_atom": 1.7, "centre_eV": -11.7, "lower_mark_eV": -12.0, "upper_mark_eV": -11.1}, "Te 5p": {"electrons_per_atom": 4.6, "centre_eV": -3.34, "lower_mark_eV": -4.4, "upper_mark_eV": -1.9}}, "states_at_the_fermi_level_per_eV_per_atom": 0.12, "mean_states_per_eV_per_atom_in_ranges_from_the_fermi_level": {"−1.5 to 0 eV": 0.7, "−0.3 to 0 eV": 0.13, "0 to 0.3 eV": 0.11, "0 to 1.5 eV": 0.27}, "shares_at_the_fermi_level_percent": {"Y 4d": 59, "Si 3p": 19, "Te 5p": 11, "Ge 4p": 7, "the rest": 3}, "states_at_the_fermi_level_per_eV_per_atom_of_its_element": {"Y 4d": 0.14, "Ge 4s": 0.0, "Ge 4p": 0.13, "Si 3p": 0.12, "Te 5s": 0.0, "Te 5p": 0.055}}, "ground_state": {"method": "r²SCAN+rVV10", "program": "our DFT code", "energy_above_hull_meV_per_atom": 13, "magnetic_order": "none"}, "notes_on_the_results": {"notes": ["Part of Y 4d lies far down, among the s bands, which pull its lower mark down to −7.2 eV, so that isn't given as a value.", "Within 1.5 eV of the Fermi level the density of states, per eV and atom and averaged over about 0.1 eV, is highest (1.20) at −1.10 eV. It stays above half of that from −1.38 to −0.53 eV. Within 1.5 eV of the Fermi level it is lowest (0.094) at +0.05 eV."]}, "run_times": {"this_property": ["Our DFT code, r²SCAN+rVV10 single point with density of states (16 atoms, 5×5×5 k-mesh, 10×10×10 k-mesh for the density of states): 41 s on 16 vCPUs (AMD EPYC)."]}}